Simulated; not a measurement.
{"formula": "NaLi2AgS2", "space_group": "Ibam", "property": "refractive index and optical absorption", "method": {"name": "r²SCAN by independent particles, moved to HSE06's gap, without excitons, local fields, phonons or spin–orbit coupling", "program": "dft", "known_error": "In our tests on 54 crystals with direct gaps over 1.2 eV, it missed the refractive index measured below the gap by 3% on average, while Abbe numbers were about a quarter too high, and absorption near the edge was often only half the measured."}, "notes": ["The onsets share the error of HSE06's gap. In our tests on 80 compounds of Cu or Ag, HSE06 missed the measured gap by 0.35 eV on average, and was usually too narrow.", "Coordinates of k are in the reciprocal axes of the conventional cell.", "The remaining notes are on the crystal's structure and ground state.", "r²SCAN puts Cu's and Ag's filled d levels too high, so such a compound's gap is typically 0.6 to 1.1 eV too narrow, and can close."], "structure": {"cell": {"a": 5.924, "b": 12.146, "c": 6.311}, "sites": [["Na", "4a", 0, 0, 0.25], ["Li", "8g", 0, 0.2611, 0.25], ["Ag", "4d", 0.5, 0, 0], ["S", "8j", 0.2373, 0.1484, 0]], "relaxed_in": "r²SCAN", "starting_structure": "a calculated one, made by putting other elements into a structure from the Materials Project or the Crystallography Open Database and relaxing it with the learned potential PET-OMat"}, "values": {"refractive_index_at_long_wavelengths": 2.1, "electronic_permittivity": 4.42, "refractive_index_at_589_nm": 2.2, "refractive_index_at_589_nm_by_polarisation": {"along a": 2.18, "along b": 2.23, "along c": 2.18}, "birefringence_at_long_wavelengths": 0.05, "birefringence_at_589_nm": 0.048, "abbe_number": 16, "onset_of_direct_absorption_at_1_per_μm_eV": 3.97, "onset_above_band_gap_eV": 0.5, "onset_of_direct_absorption_at_10_per_μm_eV": 4.33, "direct_absorption_at_589_nm_per_μm": 0, "efficiency_of_an_ideal_solar_cell_0.5_μm_thick_by_direct_absorption_percent": 0.2}, "ground_state": {"method": "r²SCAN", "program": "dft", "energy_above_hull_meV_per_atom": 10, "magnetic_order": "none"}, "notes_on_the_results": {"notes": ["Every transition is moved up by 0.56 eV, which makes the least direct gap 3.57 eV, as in HSE06. The band gap in HSE06 is 3.47 eV, and without phonons nothing is absorbed between the two.", "The transition across r²SCAN's least direct gap, at the zone-boundary point k = (0, 1, 0), is weak: its Kane energy 2|p|²/m is 0.30 eV, as a mean over polarisations (0.00 along a, 0.90 along b and 0.00 along c). The first transition at that point whose mean Kane energy is 1 eV or more lies 0.71 eV higher.", "Direct absorption that is under 1 per μm, but can still matter in a thick piece, begins at the least direct gap of 3.57 eV.", "The polarisations' onsets lie close together: their spread, from where one reaches 1 per μm to where all do, is 0.05 eV.", "Up to 11 eV, the mean ε₂, smoothed by 0.1 eV, has peaks of 8.5 at 5.0 eV, 7.7 at 6.1 eV and 5.1 at 9.2 eV."]}, "run_times": {"this_property": ["HSE06 single point with band energies (12 atoms, 48 k-points, bands at 3 k-points): 13 s on 16 vCPUs (Intel Xeon).", "r²SCAN single point with independent-particle optics (12 atoms, 75 k-points, 91 bands, k·p interpolation between the k-points): 46 s on 4 vCPUs (Intel Xeon).", "r²SCAN single point with independent-particle optics (12 atoms, 75 k-points, 1 k-point for the optics, 22 empty bands): 12 s on 4 vCPUs (Intel Xeon).", "Together these used 7.3 vCPU-minutes."]}}